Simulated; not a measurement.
{"property": "hyperfine couplings of a paramagnetic defect, as ESR and ENDOR would see them", "host": "hafnon, HfSiO₄", "formula": "HfSiO4", "defect": "Si on a site of Hf next to a vacancy of O", "symbol": "Si_Hf–v_O", "charge": -1, "spin_S": "1/2", "method": "Every coupling is calculated by DFT, and not measured, in the plane-wave PAW program VASP 6.6.1 (a patched build), with the tensors as in Szász, Hornos, Marsman and Gali (Phys. Rev. B 88, 075202). Each is under its method's name: the screened hybrid HSE06; DD-PBE0, an unscreened hybrid with a share of 1/ε∞ = 0.269 of exact exchange (with ε∞ from r²SCAN in our DFT code); the meta-GGA r²SCAN; or the GGA PBEsol. With less exact exchange a trapped carrier tends to spread further. The cell has 180 sites, on r²SCAN's lattice from our DFT code, with the Γ point alone, a cutoff of 400 eV and the PAW files Hf_sv, O and Si_GW. The starting structure and the spin came from an earlier search over sites, shapes and spins, in r²SCAN and HSE06 in our DFT code. HSE06 relaxed it at that spin, aiming at forces under 0.05 eV/Å. Each method was then made self-consistent at that one structure and spin, from HSE06's orbitals. The contact term includes VASP's perturbative term for the core's polarisation at O, which VASP finds with a GGA's potential in every method. It leaves out the frozen core's polarisation at Hf and Si. No quadrupole coupling is given for Hf, as the field gradient there depends too much on the PAW file or on spin–orbit coupling. The calculation is scalar-relativistic, with no spin–orbit coupling, and so has no g shift and no orbital term. It has no vibrations either. Nuclear spins, moments and abundances are from EasySpin's table, after Stone (IAEA INDC(NDS)-0658 and 0650).", "lab_check": "For nuclei other than transition-metal guests' own, the method passed its check against 73 measured couplings of 45 centres: HSE06's median error in a coupling's size was 7%, with 65 within 30%. DD-PBE0's was 7%, r²SCAN's 10% and PBEsol's 19%. HSE06's median error in 16 measured quadrupole couplings' sizes was 8%, and 58 of 71 centres had the point group of their source's model. Signs weren't checked, and many of the measured values were read from abstracts or from others' tables. Another 8 measured centres have no finished calculation.", "known_error": "In tests in HSE06 on a few centres, the largest coupling of the atom with the most spin changed by up to 7% in a cell twice as large (5 centres, in SiC, AlN, Si₃N₄ and HfO₂), by up to 3% with a higher cutoff and finer grids (9 centres), and by under 1% when relaxed further (10). In the first two of those tests, weaker couplings changed by up to 11% and 6%. All of those were at the Γ point. For five more centres in smaller cells of InGaZnO₄, In₂O₃ and ZnO, three of them at a mean-value point, the higher cutoff and finer grids changed none by over 4%. In narrower gaps the spin reaches further, and the errors are larger: for Se⁺ in Si, in PBEsol, 512 sites on a mesh changed the nearest Si's coupling by about 20%, and a weaker one by over a factor of two. Each PAW file was tested on a few small radicals or free ions, against all-electron X2C in PySCF in the same functional, with the coupling's operator by our own code. Each isotope below has VASP's error in a for the worst test with s-like spin, and for the worst with pure p or d spin, whose a comes from polarisation alone, where there was such a test. Those errors are percentages of the all-electron HSE06 value, and a positive one lies on the side away from zero. With p or d spin, much of r²SCAN's and PBEsol's difference from HSE06 in a is this error in the core's treatment, so b and the atoms' spins compare the functionals more fairly. The field gradients weren't tested in that way. Quadrupole couplings of B, Zn, Ga, Ge and In may be somewhat off. Searching 61 defects again, with three times the random moves, found a lower state at 7 of their 183 stable charges (4%).", "definitions": "Couplings are for H = S·A·I, with the state's whole spin S, and include the sign of the isotope's magnetic moment. The isotropic part a is the contact term. The axial part b is half of the dipolar principal value of largest size, so an axial tensor has a + 2b along its axis and a − b across it. At g = 2, 28.0 MHz splits a line by 1 mT. Vzz is the electric field gradient's principal value of largest size, and η is |Vxx − Vyy|/|Vzz|. In the methods other than HSE06, b and Vzz are from the principal values whose axes lie nearest to HSE06's. An atom's spin is the net spin, in electrons, of all the space that is nearer to it than to any other atom, so a vacancy's is shared among its neighbours. The parts by angular momentum are those within its PAW sphere, which misses much of a diffuse orbital and can take in some of a neighbour's. Places are in Å from the defect's middle. They and the axes are in the Cartesian frame of the primitive cell below. A small v is a vacancy.", "structure_in_HSE06": {"in_words": "One Si lies 0.56 Å from an 8-fold site of Hf, with 3 O at 1.74 to 1.76 Å. A 3-fold site of O is empty, 2.60 Å from the Si. A host's atom between the sites, with an empty site beside it, has sometimes just swung aside, with its bonds whole.", "atoms_as_element_x_y_z_spin": ["Si -1.24 0.13 -0.35 0.63", "Si 2.30 -0.13 1.29 0.02", "O -2.86 -0.04 0.28 0.04", "O -0.99 1.86 -0.51 0.05", "O -1.97 -0.07 -1.94 0.03", "Hf 2.49 -0.13 -1.52 0.01", "O -0.92 -2.22 -0.46 0.07", "O 0.49 -0.08 -2.02 0.04", "O 3.71 -0.14 0.36 0.01", "O -0.88 1.16 1.95 0.04", "O 2.45 -1.33 2.49 0.00", "O 2.46 1.07 2.49 0.00", "Si -0.73 -0.12 -3.06 0.00", "O 2.46 -2.21 -1.15 0.00", "O 2.47 1.94 -1.15 0.00", "O -0.86 -1.45 2.04 0.02"]}, "spin_on_all_atoms_by_element": {"HSE06": {"Hf": 0.02, "O": 0.32, "Si": 0.66}, "DD-PBE0": {"Hf": 0.02, "O": 0.32, "Si": 0.66}, "r²SCAN": {"Hf": 0.02, "O": 0.31, "Si": 0.67}, "PBEsol": {"Hf": 0.03, "O": 0.34, "Si": 0.63}}, "isotopes": {"²⁹Si": {"I": "1/2", "γ/2π_MHz/T": -8.465, "natural_abundance_percent": 4.6832, "tests_on_radicals": {"with s-like spin": {"all_electron_a_in_HSE06_MHz": -416, "VASP's_error_percent": {"HSE06": 1, "r²SCAN": -5, "PBEsol": 2}}, "with pure p spin": {"all_electron_a_in_HSE06_MHz": -145, "VASP's_error_percent": {"HSE06": 3, "r²SCAN": -15, "PBEsol": 8}}, "VASP's_error_in_b_in_HSE06_percent": -1}}, "¹⁷O": {"I": "5/2", "γ/2π_MHz/T": -5.774, "Q_barn": -0.0256, "natural_abundance_percent": 0.038, "tests_on_radicals": {"with s-like spin": {"all_electron_a_in_HSE06_MHz": -275, "VASP's_error_percent": {"HSE06": 3, "r²SCAN": 15, "PBEsol": 6}}, "with pure p spin": {"all_electron_a_in_HSE06_MHz": -58.8, "VASP's_error_percent": {"HSE06": 5, "r²SCAN": 69, "PBEsol": 19}}, "VASP's_error_in_b_in_HSE06_percent": 2}}, "¹⁷⁷Hf": {"I": "7/2", "γ/2π_MHz/T": 1.728, "Q_barn": 3.37, "natural_abundance_percent": 18.6, "tests_on_radicals": {"with pure d spin": "none", "with s-like spin": {"all_electron_a_in_HSE06_MHz": 511, "VASP's_error_percent": {"HSE06": 10, "r²SCAN": 10, "PBEsol": 12}}, "VASP's_error_in_b_in_HSE06_percent": -7}}}, "about_the_shells": "No symmetry was imposed on the runs. The approximate point group has those of the crystal's operations that keep the nearby atoms within 0.07 Å (0.2 Å in a flexible network, if its bonds match), and the main spins and their couplings within 15%, in HSE06 or on a mesh if one was run. Spins and tensors are averaged over it, since the supercell and its k-point often have less symmetry than the defect. Where they split like nuclei by more than that, the group found is too low. A shell is the nuclei of one element that lie about as far from the defect's middle and whose principal values match within about 5% of the largest, by symmetry or by chance. Its values are their mean, and its place, neighbours and axis are those of one of them. Only the defect's own atoms, those with the most spin and the most strongly coupled are given, and none that lies nearly as close to the defect's image in the next cell. The values are for one frozen structure, whose spin can be gathered on fewer atoms than ESR finds. A real centre that hops or tunnels between like distortions shows their average, and one on another of the host's sites may differ.", "approximate_point_group": "C1", "shells": [{"nucleus": "²⁹Si", "count": 1, "role": "the defect's own and the one with the most spin in HSE06", "place_Å": "-1.24 0.13 -0.35", "neighbours": "3 O at 1.74 to 1.76 Å", "spin_on_each_atom": {"HSE06": 0.626, "DD-PBE0": 0.628, "r²SCAN": 0.633, "PBEsol": 0.582}, "spin_in_its_sphere_in_HSE06": {"s": 0.252, "p": 0.146, "d": 0.004}, "isotropic_a_MHz": {"HSE06": -2406, "DD-PBE0": -2421, "r²SCAN": -2378, "PBEsol": -2270}, "axial_b_MHz": {"HSE06": -49.4, "DD-PBE0": -49.8, "r²SCAN": -49.8, "PBEsol": -43.4}, "principal_values_in_HSE06_MHz": [-2505, -2357, -2355], "axis_of_b_in_HSE06": "0.77 -0.44 0.46"}, {"nucleus": "¹⁷O", "count": 1, "place_Å": "-0.92 -2.22 -0.46", "from_the_nearest_atom_with_the_most_spin_Å": 2.38, "neighbours": "1 Si at 1.61 Å and 1 Hf at 2.16 Å", "spin_on_each_atom": {"HSE06": 0.066, "DD-PBE0": 0.066, "r²SCAN": 0.065, "PBEsol": 0.069}, "spin_in_its_sphere_in_HSE06": {"s": 0.01, "p": 0.041}, "isotropic_a_MHz": {"HSE06": -90.2, "DD-PBE0": -90.7, "r²SCAN": -95.9, "PBEsol": -85.5}, "core's_part_of_a_in_HSE06_MHz": 5.33, "axial_b_MHz": {"HSE06": -8.22, "DD-PBE0": -8.22, "r²SCAN": -8.25, "PBEsol": -8.19}, "principal_values_in_HSE06_MHz": [-107, -82.1, -81.9], "axis_of_b_in_HSE06": "0.05 1.00 0.03", "quadrupole_coupling_eQVzz/h_MHz": {"HSE06": 2.86, "DD-PBE0": 2.85, "r²SCAN": 2.69, "PBEsol": 2.66}, "η_in_HSE06": 0.76}, {"nucleus": "¹⁷O", "count": 1, "place_Å": "-0.99 1.86 -0.51", "from_the_nearest_atom_with_the_most_spin_Å": 1.75, "neighbours": "2 Si at 1.65 to 1.75 Å and 1 Hf at 2.35 Å", "spin_on_each_atom": {"HSE06": 0.051, "DD-PBE0": 0.051, "r²SCAN": 0.05, "PBEsol": 0.051}, "spin_in_its_sphere_in_HSE06": {"s": 0.008, "p": 0.035}, "isotropic_a_MHz": {"HSE06": -76.5, "DD-PBE0": -76.8, "r²SCAN": -77.0, "PBEsol": -74.2}, "core's_part_of_a_in_HSE06_MHz": 4.97, "axial_b_MHz": {"HSE06": -7.92, "DD-PBE0": -7.95, "r²SCAN": -7.78, "PBEsol": -7.5}, "principal_values_in_HSE06_MHz": [-92.4, -68.8, -68.5], "axis_of_b_in_HSE06": "-0.27 0.96 -0.09", "quadrupole_coupling_eQVzz/h_MHz": {"HSE06": -5.04, "DD-PBE0": -5.04, "r²SCAN": -4.86, "PBEsol": -4.67}, "η_in_HSE06": 0.67}, {"nucleus": "¹⁷O", "count": 1, "place_Å": "-2.86 -0.04 0.28", "from_the_nearest_atom_with_the_most_spin_Å": 1.74, "neighbours": "2 Si at 1.66 to 1.74 Å and 1 Hf at 2.30 Å", "spin_on_each_atom": {"HSE06": 0.043, "DD-PBE0": 0.043, "r²SCAN": 0.041, "PBEsol": 0.043}, "spin_in_its_sphere_in_HSE06": {"s": 0.006, "p": 0.031}, "isotropic_a_MHz": {"HSE06": -56.9, "DD-PBE0": -57.1, "r²SCAN": -56.8, "PBEsol": -56.4}, "core's_part_of_a_in_HSE06_MHz": 4.63, "axial_b_MHz": {"HSE06": -7.1, "DD-PBE0": -7.12, "r²SCAN": -6.91, "PBEsol": -6.82}, "principal_values_in_HSE06_MHz": [-71.1, -50.1, -49.6], "axis_of_b_in_HSE06": "0.99 -0.12 0.10", "quadrupole_coupling_eQVzz/h_MHz": {"HSE06": -5.11, "DD-PBE0": -5.12, "r²SCAN": -4.93, "PBEsol": -4.74}, "η_in_HSE06": 0.67}, {"nucleus": "¹⁷O", "count": 1, "place_Å": "0.49 -0.08 -2.02", "from_the_nearest_atom_with_the_most_spin_Å": 2.42, "neighbours": "1 Si at 1.60 Å and 1 Hf at 2.06 Å", "spin_on_each_atom": {"HSE06": 0.039, "DD-PBE0": 0.039, "r²SCAN": 0.037, "PBEsol": 0.039}, "spin_in_its_sphere_in_HSE06": {"s": 0.004, "p": 0.022}, "isotropic_a_MHz": {"HSE06": -31.4, "DD-PBE0": -31.6, "r²SCAN": -34.7, "PBEsol": -29.0}, "core's_part_of_a_in_HSE06_MHz": 3.29, "axial_b_MHz": {"HSE06": -4.93, "DD-PBE0": -4.97, "r²SCAN": -4.87, "PBEsol": -4.53}, "principal_values_in_HSE06_MHz": [-41.3, -26.5, -26.4], "axis_of_b_in_HSE06": "-0.42 0.00 0.91", "quadrupole_coupling_eQVzz/h_MHz": {"HSE06": -3.34, "DD-PBE0": -3.35, "r²SCAN": -3.13, "PBEsol": -3.0}, "η_in_HSE06": 0.54}, {"nucleus": "¹⁷O", "count": 1, "place_Å": "-0.88 1.16 1.95", "from_the_nearest_atom_with_the_most_spin_Å": 2.54, "neighbours": "1 Si at 1.61 Å and 1 Hf at 2.02 Å", "spin_on_each_atom": {"HSE06": 0.04, "DD-PBE0": 0.04, "r²SCAN": 0.039, "PBEsol": 0.042}, "spin_in_its_sphere_in_HSE06": {"s": 0.003, "p": 0.024}, "isotropic_a_MHz": {"HSE06": -22.3, "DD-PBE0": -22.4, "r²SCAN": -25.2, "PBEsol": -19.4}, "core's_part_of_a_in_HSE06_MHz": 3.89, "axial_b_MHz": {"HSE06": -5.38, "DD-PBE0": -5.4, "r²SCAN": -5.41, "PBEsol": -5.32}, "principal_values_in_HSE06_MHz": [-33.0, -16.9, -16.8], "axis_of_b_in_HSE06": "-0.06 0.52 0.85", "quadrupole_coupling_eQVzz/h_MHz": {"HSE06": -3.34, "DD-PBE0": -3.35, "r²SCAN": -3.13, "PBEsol": -2.97}, "η_in_HSE06": 0.24}, {"nucleus": "¹⁷O", "count": 1, "place_Å": "-1.97 -0.07 -1.94", "from_the_nearest_atom_with_the_most_spin_Å": 1.76, "neighbours": "2 Si at 1.67 to 1.76 Å and 1 Hf at 2.23 Å", "spin_on_each_atom": {"HSE06": 0.026, "DD-PBE0": 0.026, "r²SCAN": 0.024, "PBEsol": 0.027}, "spin_in_its_sphere_in_HSE06": {"s": 0.002, "p": 0.02}, "isotropic_a_MHz": {"HSE06": -13.8, "DD-PBE0": -13.9, "r²SCAN": -13.6, "PBEsol": -13.6}, "core's_part_of_a_in_HSE06_MHz": 3.52, "axial_b_MHz": {"HSE06": -4.99, "DD-PBE0": -4.99, "r²SCAN": -4.76, "PBEsol": -4.83}, "principal_values_in_HSE06_MHz": [-23.8, -8.86, -8.72], "axis_of_b_in_HSE06": "0.57 -0.15 0.81", "quadrupole_coupling_eQVzz/h_MHz": {"HSE06": 4.42, "DD-PBE0": 4.42, "r²SCAN": 4.19, "PBEsol": 4.09}, "η_in_HSE06": 0.52}, {"nucleus": "¹⁷⁷Hf", "count": 1, "place_Å": "2.49 -0.13 -1.52", "from_the_nearest_atom_with_the_most_spin_Å": 3.92, "neighbours": "7 O at 2.06 to 2.32 Å", "spin_on_each_atom": {"HSE06": 0.012, "DD-PBE0": 0.011, "r²SCAN": 0.013, "PBEsol": 0.015}, "spin_in_its_sphere_in_HSE06": {"d": 0.009}, "isotropic_a_MHz": {"HSE06": 2.11, "DD-PBE0": 2.12, "r²SCAN": 2.54, "PBEsol": 2.67}, "axial_b_MHz": {"HSE06": 0.76, "DD-PBE0": 0.76, "r²SCAN": 0.72, "PBEsol": 1.0}, "principal_values_in_HSE06_MHz": [3.64, 1.59, 1.11], "axis_of_b_in_HSE06": "-0.43 0.00 0.90"}], "agreement_between_methods": {"about": "Each is against HSE06. The overlap is 1 − Σ|s − s′|/Σ(|s| + |s′|) over all atoms, and is 1 where their spins are the same. The counts and the mean are over the shells above that have a principal value of 5 MHz or more in HSE06, and the mean is of the changes' sizes, in the principal value whose axis lies nearest to that of HSE06's largest. DD-PBE0 has nearly HSE06's share of exact exchange in this host, so their agreement is little test.", "DD-PBE0": {"overlap_of_the_atoms'_spins": 1.0, "shells_with_the_same_sign_of_a": "7 of 7", "same_strongest_shell": true, "mean_change_in_the_largest_principal_value_percent": 0}, "r²SCAN": {"overlap_of_the_atoms'_spins": 0.99, "shells_with_the_same_sign_of_a": "7 of 7", "same_strongest_shell": true, "mean_change_in_the_largest_principal_value_percent": 4}, "PBEsol": {"overlap_of_the_atoms'_spins": 0.96, "shells_with_the_same_sign_of_a": "7 of 7", "same_strongest_shell": true, "mean_change_in_the_largest_principal_value_percent": 5}}, "host_crystal": {"space_group": "I4_1/amd", "primitive_cell_Å": ["3.2906 3.2906 2.9854", "-3.2906 -3.2906 2.9854", "3.2906 -3.2906 -2.9854"], "supercell_matrix": [[3, 1, 1], [-1, 0, 2], [-2, -3, -2]], "nearest_image_Å": 13.7}, "run_times": ["a rough start in PBEsol or PBEsol+U, an HSE06 relaxation, and the couplings in HSE06 and then in the three other methods, in VASP (179 atoms): 11,812 s on 16 vCPUs (Intel Xeon)."]}